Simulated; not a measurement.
{"formula": "MgNi(TeO3)2", "space_group": "C2/c", "property": "electric field gradients and quadrupole couplings", "method": {"name": "r²SCAN+U (U = 2.4 eV on Ni)", "program": "our DFT code", "known_error": "In our tests on 74 crystals, none a known magnet or with a U, 83 quadrupole couplings lay typically 10% from the measured ones, but small ones can be far off, and in four salts with nearly degenerate d orbitals Fe's Mössbauer splittings were mostly 1.6 to 3 times too large."}, "notes": ["The gradients are for atoms at rest. Vzz is the tensor's principal value of largest size. A coupling is the size of eQVzz/h, for the isotope's tabulated quadrupole moment Q (Stone, IAEA, INDC(NDS)-0833, 2021). A site's number counts its element's sites in the structure's order.", "Spin–orbit coupling is left out, which can move the gradients at and beside Te. In our tests it moved some heavy elements' by next to nothing, and Bi's in Bi₂Se₃ by over half.", "The gradient at Ni is less sure than the known error says. In our repeats of gradients over 0.3 × 10²¹ V/m² that passed our other checks, our DFT code's and VASP's sizes differed by over a quarter at 17 of 48 sites of Ni and 12 of 44 of Ir, against 4% of all others.", "The gradients are those of the magnetic state, whose order, uneven filling of the orbitals or slight distortion can give a site a gradient or an asymmetry that the structure's symmetry forbids. Where it makes a site's atoms differ, the largest is given. An NQR line leaves out the hyperfine field of that order, which would split it.", "The remaining notes are on the crystal's structure and ground state.", "In our tests on oxides of divalent Mn or Ni, the gap in r²SCAN with a U was mostly too narrow, by up to 1.8 eV.", "r²SCAN+U can choose the wrong magnetic order, or give one to a crystal that really has none."], "structure": {"cell": {"a": 9.406, "b": 10.606, "c": 4.995, "beta": 94.17}, "sites": [["Mg", "4e", 0, 0.2295, 0.25], ["Ni", "4e", 0, 0.9235, 0.25], ["Te", "8f", 0.1908, 0.3763, 0.709], ["O", "8f", 0.1066, 0.3539, 0.0324], ["O", "8f", 0.1208, 0.0817, 0.1152], ["O", "8f", 0.1392, 0.2035, 0.5883]], "relaxed_in": "r²SCAN+U (U = 2.4 eV on Ni)", "starting_structure": "a calculated one from the Alexandria database"}, "values": {"sites": {"Mg": {"Vzz_1e21_V_per_m2": -0.62, "asymmetry": 0.57, "Vzz_axis": "at 45° to its shortest bond (to O)", "isotope": "25Mg", "quadrupole_coupling_size_MHz": 2.96, "highest_NQR_line_MHz": 0.841}, "Ni": {"Vzz_1e21_V_per_m2": -0.7, "asymmetry": 0.06, "isotope": "61Ni", "quadrupole_coupling_size_MHz": 2.74, "highest_NQR_line_MHz": 1.37}, "Te": {"Vzz_1e21_V_per_m2": -46.6, "asymmetry": 0.15}, "O1": {"Vzz_1e21_V_per_m2": 10.8, "asymmetry": 0.33, "isotope": "17O", "quadrupole_coupling_size_MHz": 6.66, "highest_NQR_line_MHz": 1.96}, "O2": {"Vzz_1e21_V_per_m2": 11.9, "asymmetry": 0.3, "isotope": "17O", "quadrupole_coupling_size_MHz": 7.35, "highest_NQR_line_MHz": 2.17}, "O3": {"Vzz_1e21_V_per_m2": 9.72, "asymmetry": 0.49, "isotope": "17O", "quadrupole_coupling_size_MHz": 6.02, "highest_NQR_line_MHz": 1.73}}}, "ground_state": {"method": "r²SCAN+U", "program": "our DFT code", "energy_above_hull_meV_per_atom": 138, "magnetic_order": "antiferromagnetic"}, "run_times": {"this_property": ["Our DFT code, r²SCAN+U single point with electric field gradients (40 atoms, 90 k-points, spin-polarised): 78 s on 16 vCPUs (AMD EPYC)."]}}